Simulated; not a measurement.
{"formula": "TaFe4", "space_group": "I4/m", "property": "optical response and colour of a metal", "method": {"name": "r²SCAN", "program": "dft", "known_error": "In our tests on 21 metals, its reflectance near 633 nm missed the measured one by 4 percentage points in the median, but by 19 to 28 in copper, TiN and AuAl₂, and in an earlier test by 38 in VN."}, "notes": ["The spectrum is that of independent particles, without local fields or spin–orbit coupling. The free electrons' damping isn't calculated, but taken as 0.1 eV. The transitions between bands are smeared by 0.1 eV, and their lifetimes, which would smooth peaks and dips, are left out.", "A reflectance is a flat surface's at normal incidence, and the colour is that of its mirror reflection in daylight. They and ε are means over polarisations. The film is free-standing and has that mean ε, and the sunlight is AM1.5G. The sphere is far smaller than the wavelength, and a value for a range is a mean over photon energy.", "These are the figures of the magnetic order that is given, and can change much with that order. The plasma energy and colour can be far off if the moments are false.", "The lowest plasmon is taken as the first energy at which ε₁ rises through zero with an ε₂ under 2, or under 5 if that zero is sharp. The strongest peak of energy loss can lie far higher. Over 8 eV ε₁ often grazes zero, so the plasmon can be many eV wide, and another zero could have counted. Its energy hasn't been tested against measurement.", "The remaining notes are on the crystal's structure and ground state.", "r²SCAN puts the magnetic metals Cr, Fe and Co too low in energy beside many of their compounds, so one that has been made can seem unstable, most of all where that element is among its competing phases.", "r²SCAN can give a metal moments that are too large, or that the real one lacks, and can choose the wrong order."], "values": {"unscreened_plasma_energy_of_free_electrons_eV": 4.75, "polarisation_of_plasmon_and_onset": "none, as they are those of the mean ε", "lowest_plasmon_eV": 9.95, "interband_onset_eV": null, "reflectance_percent": {"450 nm": 53, "550 nm": 53, "633 nm": 53, "650 nm": 53}, "permittivity_at_633_nm": {"ε1": 5.1, "ε2": 23}, "interband_ε2": {"0.5 eV": 44, "0.75 eV": 37, "1 eV": 33, "1.25 eV": 26, "1.5 eV": 24, "2 eV": 23, "3 eV": 19, "5 eV": 11}, "colour_CIELAB": {"L*": 78, "a*": 0, "b*": 0, "C*": 0}, "sunlight_absorbed_by_an_opaque_piece_percent": 42, "daylight_through_a_10_nm_film_percent": 19, "width_of_hyperbolic_range_eV": 0.0, "absorption_of_a_small_sphere_in_water_um2_per_um3": {"400 to 700 nm": 11, "700 to 1350 nm": 5.1}, "mean_interband_ε2_from_800_to_2500_nm": 32}, "structure": {"cell": {"a": 6.508, "c": 3.013}, "sites": [["Ta", "2a", 0, 0, 0], ["Fe", "8h", 0.1892, 0.3963, 0]], "relaxed_in": "r²SCAN", "starting_structure": "a calculated one from the Alexandria database"}, "ground_state": {"method": "r²SCAN", "program": "dft", "energy_above_hull_meV_per_atom": 43, "magnetic_order": "ferrimagnetic"}, "notes_on_the_results": {"notes": ["The free electrons' plasma energy is 4.75 eV (4.7 across c and 4.8 along c). The mean ε₁ first rises through zero at 1.31 eV, but with an ε₂ of 26 that is too damped to count as a plasmon. The lowest zero that is sharp, or has little loss, is the plasmon at 9.95 eV.", "The mean ε₂ of the transitions between bands is already over 1 at 0.3 eV, the lowest energy that is looked at, so no onset is given. A clear window, in which it stays under 1 just above the plasmon, is looked for only where the plasmon lies under 5 eV.", "The absorption of a small sphere of it in water has no strong, clear peak between 0.5 and 5 eV, but rises to 44 μm² per μm³ by 5 eV. The sphere's plasmon needs ε₁ near −3.5 and a small ε₂.", "From 0.96 eV to 1.34 eV, ε₁ is negative for one polarisation and positive for another, and that is the widest of several such stretches. But to count as hyperbolic it has to be larger in size than ε₂ in both, and no such range is 0.05 eV wide. Within that stretch it comes nearest at 1.29 eV, where ε is −1.6 + 24i across c and 1.9 + 30i along c."]}, "run_times": {"this_property": ["r²SCAN single point with independent-particle optics (5 atoms, 1,536 k-points, 90 bands, k·p interpolation between the k-points, spin-polarised): 3.0 min on 4 vCPUs (AMD EPYC)."]}}